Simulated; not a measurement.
{"formula": "Nb2CrSi2", "space_group": "P4/mbm", "property": "plasma frequency and Fermi velocity", "method": {"name": "r²SCAN", "program": "The DFT code and BoltzTraP2 26.3.1", "known_error": "In our tests on 28 metals, its plasma frequencies missed the measured ones by 13% in the median and were mostly too high, most of all in the magnets Fe and FeSn, at 1.7 and 2.6 times the measured."}, "notes": ["BoltzTraP2 interpolated the bands from 140 irreducible k-points. The sums over the Fermi surface are at 300 K, without spin–orbit coupling. The plasma frequency is Drude's, unscreened. All electrons are taken to have one mean free path λ, which isn't calculated. Correlations that make electrons heavier are left out.", "These are the figures of the magnetic order that is given, and can change much with that order.", "The remaining notes are on the crystal's structure and ground state.", "r²SCAN puts the magnetic metals Cr, Fe and Co too low in energy beside many of their compounds, so one that has been made can seem unstable, most of all where that element is among its competing phases.", "r²SCAN can give a metal moments that are too large, or that the real one lacks, and can choose the wrong order."], "values": {"plasma_frequency_eV": 2.74, "rms_fermi_velocity_1e5_m_per_s": 3.12, "resistivity_times_mean_free_path_1e-16_ohm_m2": 24.6, "lowest_plasma_frequency_eV": 2.41, "highest_plasma_frequency_eV": 3.3, "resistivity_times_mean_free_path_along_best_axis_1e-16_ohm_m2": 18.9, "resistivity_times_mean_free_path_along_worst_axis_1e-16_ohm_m2": 29.0, "spin_polarisation_of_current_percent": -6}, "structure": {"cell": {"a": 6.498, "c": 3.575}, "sites": [["Nb", "4g", 0.1715, 0.6715, 0], ["Cr", "2b", 0, 0, 0.5], ["Si", "4h", 0.3705, 0.8705, 0.5]], "relaxed_in": "r²SCAN", "starting_structure": "a calculated one from the Alexandria database"}, "ground_state": {"method": "r²SCAN", "program": "dft", "energy_above_hull_meV_per_atom": 21, "magnetic_order": "ferromagnetic"}, "notes_on_the_results": {"notes": ["The plasma frequency is 2.41 eV in the ab plane and 3.30 along c, with a root mean square of 2.74.", "The resistivity times λ is 29.0 × 10⁻¹⁶ Ω m² in the ab plane and 18.9 along c, with a harmonic mean of 24.6.", "The mean plasma frequency is 1.88 eV for the majority spin and 2.00 eV for the minority spin, which add in squares. In these sums the two spins have 0.36 and 0.08 states per eV and atom, with root-mean-square velocities of 2.37 and 5.29 × 10⁵ m/s. With one relaxation time, the current's spin polarisation is 6%, in favour of the minority spin."]}, "run_times": {"this_property": ["r²SCAN single point with band energies, 3 runs (10 atoms, 576 k-points, spin-polarised): from 10 s (bands at 140 k-points) to 17 s (bands at 320 k-points) on 16 vCPUs, summing to 42 s.", "BoltzTraP2, band interpolation and Boltzmann transport, 2 runs (10 atoms): 5 s (10 bands, 60 irreducible k-points) and 5 s (12 bands, 140 irreducible k-points) on 4 vCPUs (AMD EPYC).", "Together these used 12 vCPU-minutes."]}}